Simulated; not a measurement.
{"formula": "CoPt", "space_group": "R-3m", "property": "Bader charges", "method": {"name": "r²SCAN, with Bader's analysis of the density", "program": "our DFT code", "known_error": "In our tests on over 100 crystals, our DFT code's and VASP's mean charges of an element differed by 0.01 e in the median, and by about 0.3 e at most, in perchlorates, where our DFT code's match a calculation with all the electrons."}, "notes": ["A Bader charge is not an oxidation state: in a salt it's usually smaller, and in an alloy it also counts how the atoms share the space.", "Our own script averages the atoms' charges, and gives any maximum of the density on a bond between two like atoms of a non-metal or metalloid to those atoms.", "Electrons between the atoms, as in an electride, count as an atom's unless the density has a maximum there.", "The values leave out spin–orbit coupling.", "The remaining notes are on the crystal's structure and ground state.", "r²SCAN puts the magnetic metals Cr, Fe and Co too low in energy beside many of their compounds, so one that has been made can seem unstable, most of all where that element is among its competing phases.", "r²SCAN can give a metal moments that are too large, or that the real one lacks, and can choose the wrong order."], "caution": "The crystal's structure or ground state is in some doubt; see the notes after the results.", "structure": {"cell": {"a": 2.686, "c": 12.856}, "sites": [["Co", "3a", 0, 0, 0], ["Pt", "3b", 0, 0, 0.5]], "relaxed_in": "r²SCAN", "starting_structure": "a calculated one from the Materials Project"}, "values": {"mean_charges_e": {"Co": 0.44, "Pt": -0.44}, "mean_basin_volumes_Å3": {"Co": 10.7, "Pt": 16.0}}, "ground_state": {"method": "r²SCAN", "program": "our DFT code", "energy_above_hull_meV_per_atom": 87, "magnetic_order": "ferromagnetic"}, "notes_on_the_results": {"notes": ["The remaining notes are on the crystal's structure and ground state.", "Another structure of this formula, a measured one (COD 1525472) in space group P4/mmm, lies 85 meV per atom below the crystal."]}, "run_times": {"this_property": ["Our DFT code, r²SCAN single point with Bader charges (2 atoms, 8,788 k-points, spin-polarised): 1.9 min on 4 vCPUs (Intel Xeon)."]}}